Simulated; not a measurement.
{"formula": "Pd12Zn3In", "space_group": "P4/mmm", "property": "Bader charges", "method": {"name": "r²SCAN, with Bader's analysis of the density", "program": "our DFT code", "known_error": "In our tests on over 100 crystals, our DFT code's and VASP's mean charges of an element differed by 0.01 e in the median, and by about 0.3 e at most, in perchlorates, where our DFT code's match a calculation with all the electrons."}, "notes": ["Sites are numbered by element in the order of the structure's list, and are given only where an element's atoms differ by 0.05 e or more.", "A Bader charge is not an oxidation state: in a salt it's usually smaller, and in an alloy it also counts how the atoms share the space.", "Our own script averages the atoms' charges, and gives any maximum of the density on a bond between two like atoms of a non-metal or metalloid to those atoms.", "Electrons between the atoms, as in an electride, count as an atom's unless the density has a maximum there."], "structure": {"cell": {"a": 3.918, "c": 15.523}, "sites": [["Pd", "1a", 0, 0, 0], ["Pd", "1b", 0, 0, 0.5], ["Pd", "2g", 0, 0, 0.2443], ["Pd", "4i", 0, 0.5, 0.1221], ["Pd", "4i", 0, 0.5, 0.3674], ["Zn", "1c", 0.5, 0.5, 0], ["Zn", "2h", 0.5, 0.5, 0.2451], ["In", "1d", 0.5, 0.5, 0.5]], "relaxed_in": "r²SCAN", "starting_structure": "a calculated one from the Alexandria database"}, "values": {"mean_charges_e": {"Pd": -0.21, "Zn": 0.57, "In": 0.85}, "charges_of_unlike_sites_e": {"Pd1": -0.18, "Pd2": -0.31, "Pd3": -0.19, "Pd4": -0.19, "Pd5": -0.24}, "mean_basin_volumes_Å3": {"Pd": 15.8, "Zn": 11.2, "In": 14.4}}, "ground_state": {"method": "r²SCAN", "program": "our DFT code", "energy_above_hull_meV_per_atom": 50, "magnetic_order": "none"}, "run_times": {"this_property": ["Our DFT code, r²SCAN single point with Bader charges (16 atoms, 864 k-points): 66 s on 16 vCPUs (Intel Xeon)."]}}